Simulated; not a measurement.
{"formula": "CaLa3In4", "space_group": "P4/mmm", "property": "Bader charges", "method": {"name": "r²SCAN, with Bader's analysis of the density", "program": "our DFT code", "known_error": "In our tests on over 100 crystals, our DFT code's and VASP's mean charges of an element differed by 0.01 e in the median, and by about 0.3 e at most, in perchlorates, where our DFT code's match a calculation with all the electrons."}, "notes": ["A Bader charge is not an oxidation state: in a salt it's usually smaller, and in an alloy it also counts how the atoms share the space.", "Our own script averages the atoms' charges, and gives any maximum of the density on a bond between two like atoms of a non-metal or metalloid to those atoms.", "Electrons between the atoms, as in an electride, count as an atom's unless the density has a maximum there."], "caution": "The crystal's structure or ground state is in some doubt; see the notes after the results.", "values": {"mean_charges_e": {"Ca": 1.3, "La": 1.19, "In": -1.22}, "mean_basin_volumes_Å3": {"Ca": 15.2, "La": 26.5, "In": 36.8}}, "structure": {"cell": {"a": 3.831, "c": 16.469}, "sites": [["Ca", "1a", 0, 0, 0], ["La", "1b", 0, 0, 0.5], ["La", "2g", 0, 0, 0.2426], ["In", "2h", 0.5, 0.5, 0.1128], ["In", "2h", 0.5, 0.5, 0.3705]], "relaxed_in": "r²SCAN", "starting_structure": "a calculated one from the Alexandria database"}, "ground_state": {"method": "r²SCAN", "program": "our DFT code", "energy_above_hull_meV_per_atom": 21, "magnetic_order": "ferromagnetic", "kind_of_order_is_decided_in_this_method": false}, "notes_on_the_results": {"notes": ["The remaining notes are on the crystal's structure and ground state.", "The magnetic order is undecided, since the lowest states are too close to rank with confidence. DFT often gives a metal weak moments that the real one lacks, so this one's may not be real."]}, "run_times": {"this_property": ["Our DFT code, r²SCAN single point with Bader charges, 2 runs (8 atoms, 507 k-points, spin-polarised): 39 to 42 s each on 16 vCPUs (AMD EPYC)."]}}